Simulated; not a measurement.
{"formula": "Mg3Pd4Ga", "space_group": "I4/mmm", "property": "surface energy and work function", "of": {"face": "(0 0 1)", "termination": "half a plane of MgGa, with 2 Pd at 1.57 Å beneath it as cut"}, "method": {"name": "r²SCAN on a slab", "program": "dft", "known_error": "In our r²SCAN tests, work functions were 0.2 eV too low on average and up to 0.7 (37 faces of 16 crystals), and five elements' mean surface energies within 21% of measurement; compounds' are untested."}, "notes": ["The surface stress is rough: in our test on one face of a metal, it went from 0.8 to 1.9 N/m with the mesh and the thickness.", "The cut leaves half of one plane on each side, and a face that ends in a whole plane can have very different values.", "The cut breaks 21.4 Mg–Pd (2.67 Å), 21.4 Pd–Ga (2.67 Å), 10.7 Mg–Ga (3.05 Å) and 10.7 Pd–Pd (3.15 Å) bonds per nm², for the two new faces together.", "The slab is bare and stoichiometric. A learned potential (PET-OMat) chose its cut and starting positions, from which r²SCAN relaxed it. A reconstruction may have been missed, and no other thickness was tried."], "structure": {"cell": {"a": 4.32, "c": 13.125}, "sites": [["Mg", "2a", 0, 0, 0], ["Mg", "4e", 0, 0, 0.2501], ["Pd", "8g", 0, 0.5, 0.1198], ["Ga", "2b", 0, 0, 0.5]], "relaxed_in": "r²SCAN", "starting_structure": "a calculated one from the Alexandria database", "slab": {"atoms": 32, "thickness_A": 13.1, "surface_cell": {"a": 6.11, "b": 6.11, "gamma": 90.0}}}, "values": {"surface_energy_J_per_m2": 1.52, "work_function_eV": 3.61, "tensile_surface_stress_averaged_over_directions_N_per_m": 1.7, "outer_atoms_move_out_from_slab_middle_A": {"Mg": -0.17, "Ga": -0.43}}, "ground_state": {"method": "r²SCAN", "program": "dft", "energy_above_hull_meV_per_atom": 1, "magnetic_order": "none"}, "notes_on_the_results": {"notes": ["Another cut of this face gives 1.54 J/m², as the mean of its two sides.", "Another cut of this face gives 1.48 J/m²."]}, "run_times": {"this_property": ["The learned potential PET-OMat, first guess at the structure, which DFT may not use (8 atoms): 8 s on 4 vCPUs (AMD EPYC).", "The learned potential PET-OMat, screening and relaxations of candidate slabs, 3 runs (at most 112 atoms): from 34 s (1 face) to 3.6 min (14 faces) on 16 vCPUs (AMD EPYC), summing to 4.8 min.", "r²SCAN relaxation in a fixed cell, 7 runs (cell with vacuum): from 12 s (16 atoms, 81 k-points, 4 steps) to 3.1 min (48 atoms, 25 k-points, 4 steps) on 16 vCPUs, summing to 6.8 min.", "r²SCAN single point, 9 runs: from 20 s (32 atoms, 81 k-points, cell with vacuum) to 4.2 min (48 atoms, 56 k-points, cell with vacuum) on 16 vCPUs, summing to 8.5 min.", "r²SCAN single point, 4 runs: from 63 s (16 atoms, 169 k-points, cell with vacuum) to 3.0 min (8 atoms, 1,664 k-points) on 4 vCPUs (Intel Xeon), summing to 7.1 min.", "Together these used 5.8 vCPU-hours.", "These runs were for 7 cuts of its faces together."]}}